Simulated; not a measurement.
{"formula": "BaAg2SnSeS3", "space_group": "P1", "property": "second-order optical susceptibility", "method": {"name": "r²SCAN perturbation theory to third order, for the electrons at low frequency with the ions held, on the structure from r²SCAN+rVV10", "program": "The DFT code, with our own scripts for the figures over directions", "known_error": "In our tests on CdTe, ZnGeP₂, GaAs and ZnO, whose gaps in r²SCAN are under 1.5 eV, the largest entries were 1.2, 1.2, 1.35 and 3.2 times those measured with infrared light (ZnO's by Zu et al., arXiv:2304.14532), and a smaller entry was far rougher."}, "notes": ["The response has local fields but no excitons, and keeps r²SCAN's own gap, which is about 0.7 eV on its k-mesh, though a mesh can miss the band edges.", "d is half of χ⁽²⁾, in Voigt's notation with x along a and y in the plane of a and b. Symmetry, and Kleinman's at low frequency, gives the entries that aren't listed, and all change sign in the inverted crystal.", "A powder's d is Kurtz and Perry's root mean square over orientations, which ignores phase matching. The largest d is a size, without its sign.", "Where a cation has a lone pair, as Pb, Bi and Sn can, r²SCAN can greatly overstate the polar distortion, as it did in PbTiO₃ and Sn₂P₂S₆.", "The values leave out spin–orbit coupling.", "The remaining notes are on the crystal's structure and ground state.", "r²SCAN+rVV10 puts Cu's and Ag's filled d levels too high, so such a compound's gap is typically 0.6 to 1.1 eV too narrow, and can close."], "values": {"powder_d_pm_per_V": 8.58, "largest_d_with_pump_and_harmonic_polarised_alike_pm_per_V": 13.8, "light_polarised_for_that_d": "at θ = 36° from z and φ = −108° from x", "d_pm_per_V": {"d23": -9.32, "d22": 8.14, "d11": 6.71, "d12": -5.21, "d13": -4.85, "d32": 4.13, "d31": -1.86, "d14": -1.83, "d16": -0.63, "d33": 0.49}, "refractive_indices_for_light_polarised": {"at θ = 88° from z and φ = 47° from x": 2.388, "at θ = 51° from z and φ = −44° from x": 2.554, "at θ = 39° from z and φ = 139° from x": 2.637}, "miller_ratio_pm_per_V": 0.055}, "structure": {"cell": {"a": 6.4, "b": 6.44, "c": 6.487, "alpha": 115.2, "beta": 111.86, "gamma": 101.19}, "sites": [["Ag", "1a", 0, 0, 0], ["Ag", "1a", 0.3861, 0.356, 1.0005], ["Ba", "1a", 0.7019, 0.1931, 0.512], ["Sn", "1a", 0.1956, 0.6853, 0.4907], ["Se", "1a", 0.2312, 0.7214, 0.9069], ["S", "1a", 0.1741, 0.0612, 0.5101], ["S", "1a", 0.5612, 0.6531, 0.4849], ["S", "1a", 0.8306, 0.3162, 0.105]], "relaxed_in": "r²SCAN+rVV10", "starting_structure": "a calculated one from the Open Quantum Materials Database"}, "ground_state": {"method": "r²SCAN+rVV10", "program": "dft", "energy_above_hull_meV_per_atom": 4, "magnetic_order": "none"}, "notes_on_the_results": {"notes": ["Miller's ratio is the powder's d over the cube of the mean linear susceptibility. The run bounds its own numerical error at 0.05 pm/V in an entry of d."]}, "run_times": {"this_property": ["r²SCAN DFPT Raman tensors and χ⁽²⁾ with their ground state (8 atoms, 4×4×4 k-mesh, 7×7×7 k-mesh for the density and further k-points of its own for the field's response): 8.1 min on 16 vCPUs (AMD EPYC)."]}}